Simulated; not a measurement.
{"material": "amorphous Hf₀.₆La₀.₄O₁.₈ on monolayer WSe₂", "family": "amorphous insulators on monolayer channels", "design": {"channel": "WSe2", "host": "Hf", "guest": "La", "share": 0.4, "nitrogen": 0}, "what": "one cell of amorphous Hf₀.₆La₀.₄O₁.₈", "formula": "Hf21La14O63", "method": "Quenched from the melt with the learned potential PET-MAD, which also gave the vibrations, and relaxed with its cell in r²SCAN (our DFT code). The gap with vibrations is from one snapshot, so its difference from the gap at rest is noisy. A gap is at Γ. It passes over one filled level for every 20 anions, and up to as many empty ones that are spread over fewer than ten atoms. The optical permittivity is from r²SCAN in VASP.", "check_against_measurements": {"summary": "This method failed its check, against 20 barriers for holes by photoemission on MoS₂ and WS₂ of one or more layers. A change of insulator was 1.31 eV off (root mean square), where 0.5 was allowed and predicting no change gives 1.28. The values were 1.0 eV off, and the worst, one each of TiO₂ and ZnO, 2.5 eV. Three changes of channel on silica were 0.95 eV off, against 0.57. Six conduction edges by internal photoemission were from 0.4 eV too low to 1.4 eV too high. These figures are from before hydrogen was tethered to the anions in the melt. The channel's gap, which the barrier for electrons subtracts, is unchecked, as are the density, the permittivity and the bonds.", "properties": {}}, "caveats": ["By our own rule, a cell is partly crystallised if its cations' strongest Bragg peak is over half a perfect crystal's. Glassy ones have 0.15 to 0.4 of it, and some lie between.", "The hybrid's gaps of these glasses can miss those of real films by about 2 eV either way. Silica's is 9.9 eV against a measured 8.9 (Afanas'ev and Stesmans, 2000)."], "quench_ps": 13.8, "partly_crystallised": false, "density_g_cm3": 7.865, "optical_permittivity_zz": 4.146, "gap_ev": {"r2scan": 4.252, "hse06": 5.277, "dielectric_dependent_pbe0": 5.954, "dielectric_dependent_pbe0_with_vibrations": 5.612}, "cations": {"Hf": {"anions_around": 5.905, "median_bond_angstrom": 2.084}, "La": {"anions_around": 7.286, "median_bond_angstrom": 2.511}}, "largest_force_left_ev_angstrom": 0.044, "structure_from_learned_potential": {"lattice_angstrom": [[11.201, 0.0, 0.0], [0.0, 11.201, 0.0], [0.0, 0.0, 11.201]], "sites_fractional": [["Hf", 0.8331, 0.6924, 0.1184], ["Hf", 0.3816, 0.3549, 0.0422], ["Hf", 0.7761, 0.9072, 0.6383], ["La", 0.1717, 0.2083, 0.7893], ["La", 0.9227, 0.6176, 0.8155], ["O", 0.8615, 0.1926, 0.4208], ["O", 0.3818, 0.1845, 0.7347], ["Hf", 0.9755, 0.1068, 0.5426], ["O", 0.9814, 0.2819, 0.6306], ["O", 0.1113, 0.5334, 0.8601], ["O", 0.6263, 0.0799, 0.9946], ["O", 0.2469, 0.3616, 0.1621], ["O", 0.974, 0.7921, 0.1744], ["Hf", 0.2482, 0.3626, 0.335], ["O", 0.6439, 0.2017, 0.7806], ["O", 0.0865, 0.0387, 0.0713], ["O", 0.4159, 0.5134, 0.6376], ["O", 0.2084, 0.3871, 0.645], ["La", 0.6308, 0.8554, 0.9563], ["O", 0.8536, 0.0255, 0.0348], ["La", 0.289, 0.9885, 0.0578], ["O", 0.2239, 0.8137, 0.98], ["Hf", 0.0806, 0.4743, 0.0412], ["O", 0.6847, 0.512, 0.5495], ["La", 0.5488, 0.7424, 0.2565], ["O", 0.9538, 0.1306, 0.8496], ["La", 0.1293, 0.6879, 0.279], ["Hf", 0.7739, 0.1154, 0.875], ["O", 0.9943, 0.5737, 0.6131], ["O", 0.6855, 0.5883, 0.1423], ["O", 0.0154, 0.457, 0.213], ["O", 0.8888, 0.4407, 0.4493], ["O", 0.4448, 0.9712, 0.8803], ["O", 0.4499, 0.798, 0.0803], ["O", 0.9382, 0.1864, 0.2035], ["La", 0.8856, 0.9741, 0.2364], ["Hf", 0.8316, 0.6128, 0.4895], ["O", 0.8374, 0.7576, 0.9559], ["O", 0.3202, 0.4085, 0.8823], ["O", 0.4899, 0.7192, 0.4961], ["Hf", 0.9775, 0.1756, 0.033], ["O", 0.954, 0.9243, 0.5886], ["O", 0.1812, 0.5147, 0.4214], ["O", 0.1663, 0.8337, 0.4509], ["Hf", 0.4871, 0.1447, 0.8732], ["Hf", 0.9214, 0.3322, 0.3004], ["La", 0.0073, 0.9071, 0.9214], ["Hf", 0.2103, 0.0056, 0.4418], ["O", 0.3536, 0.6663, 0.8351], ["O", 0.084, 0.307, 0.9767], ["Hf", 0.4514, 0.1048, 0.3164], ["O", 0.06, 0.7838, 0.755], ["O", 0.5517, 0.3027, 0.9917], ["O", 0.1971, 0.5994, 0.0949], ["O", 0.4869, 0.2417, 0.201], ["O", 0.15, 0.0994, 0.588], ["La", 0.7718, 0.3399, 0.6471], ["La", 0.4315, 0.2957, 0.5786], ["O", 0.969, 0.709, 0.4244], ["O", 0.3455, 0.9434, 0.5622], ["O", 0.757, 0.4881, 0.7842], ["O", 0.3357, 0.6781, 0.3162], ["O", 0.6611, 0.1021, 0.2729], ["O", 0.917, 0.5468, 0.0184], ["Hf", 0.6591, 0.2122, 0.1233], ["La", 0.2914, 0.8689, 0.7615], ["Hf", 0.2636, 0.5275, 0.7586], ["O", 0.6331, 0.2912, 0.4884], ["O", 0.4454, 0.5235, 0.0676], ["O", 0.5162, 0.0961, 0.4871], ["O", 0.4045, 0.445, 0.402], ["O", 0.7444, 0.3408, 0.231], ["O", 0.0863, 0.3043, 0.3991], ["O", 0.2929, 0.0286, 0.2775], ["O", 0.3456, 0.1813, 0.9811], ["O", 0.1839, 0.0127, 0.8447], ["O", 0.778, 0.9452, 0.8138], ["Hf", 0.5103, 0.9025, 0.5141], ["Hf", 0.0598, 0.7585, 0.5759], ["Hf", 0.3427, 0.6727, 0.0134], ["La", 0.6611, 0.4864, 0.9728], ["O", 0.7968, 0.2544, 0.0007], ["O", 0.6008, 0.6652, 0.8878], ["O", 0.7007, 0.9392, 0.4726], ["O", 0.495, 0.9252, 0.3316], ["O", 0.7217, 0.832, 0.16], ["O", 0.8031, 0.7254, 0.6334], ["Hf", 0.3434, 0.6066, 0.4802], ["Hf", 0.6982, 0.1242, 0.4523], ["O", 0.2268, 0.6653, 0.6143], ["Hf", 0.0626, 0.4192, 0.5436], ["O", 0.7256, 0.6466, 0.3571], ["La", 0.5873, 0.6395, 0.6879], ["La", 0.6219, 0.4571, 0.3476], ["O", 0.3271, 0.2152, 0.4083], ["O", 0.7962, 0.0993, 0.6166], ["O", 0.0403, 0.0343, 0.3888], ["O", 0.5932, 0.8621, 0.6716]]}, "structure_after_r2scan": {"lattice_angstrom": [[11.036, 0.108, 0.122], [0.108, 11.187, 0.082], [0.122, 0.082, 11.463]], "sites_fractional": [["Hf", 0.8375, 0.6923, 0.1185], ["Hf", 0.3786, 0.3589, 0.0402], ["Hf", 0.7718, 0.9108, 0.642], ["La", 0.1613, 0.2127, 0.7852], ["La", 0.9148, 0.6213, 0.8126], ["O", 0.8616, 0.195, 0.4163], ["O", 0.3813, 0.1863, 0.741], ["Hf", 0.9751, 0.1054, 0.5361], ["O", 0.98, 0.2778, 0.6252], ["O", 0.107, 0.5367, 0.8595], ["O", 0.6245, 0.0832, 0.0014], ["O", 0.2457, 0.3716, 0.165], ["O", 0.9751, 0.7863, 0.1816], ["Hf", 0.2537, 0.36, 0.3335], ["O", 0.6481, 0.2058, 0.7889], ["O", 0.0894, 0.037, 0.0696], ["O", 0.4151, 0.5051, 0.6369], ["O", 0.2026, 0.3872, 0.6472], ["La", 0.636, 0.8574, 0.9614], ["O", 0.8549, 0.0282, 0.0386], ["La", 0.2925, 0.9879, 0.0568], ["O", 0.2256, 0.8194, 0.9671], ["Hf", 0.0772, 0.4789, 0.0376], ["O", 0.6849, 0.5136, 0.5588], ["La", 0.5439, 0.7346, 0.251], ["O", 0.9553, 0.1369, 0.8548], ["La", 0.1294, 0.6762, 0.2815], ["Hf", 0.7747, 0.1178, 0.8858], ["O", 0.9876, 0.5675, 0.6141], ["O", 0.6861, 0.5936, 0.1459], ["O", 0.0076, 0.4709, 0.2098], ["O", 0.8855, 0.4426, 0.4454], ["O", 0.4511, 0.9756, 0.8819], ["O", 0.4437, 0.7965, 0.0773], ["O", 0.9437, 0.1914, 0.2027], ["La", 0.8855, 0.9719, 0.2349], ["Hf", 0.828, 0.6157, 0.4933], ["O", 0.8492, 0.7644, 0.9604], ["O", 0.3171, 0.4117, 0.8835], ["O", 0.4897, 0.713, 0.4971], ["Hf", 0.9798, 0.1777, 0.0362], ["O", 0.9519, 0.9246, 0.587], ["O", 0.1827, 0.5103, 0.4242], ["O", 0.1686, 0.8292, 0.4506], ["Hf", 0.4872, 0.1498, 0.8764], ["Hf", 0.9229, 0.3362, 0.2981], ["La", 0.0151, 0.9078, 0.9173], ["Hf", 0.2122, 0.001, 0.4367], ["O", 0.359, 0.6651, 0.826], ["O", 0.085, 0.3104, 0.9803], ["Hf", 0.4544, 0.099, 0.3132], ["O", 0.0559, 0.7844, 0.7512], ["O", 0.5523, 0.307, 0.9961], ["O", 0.193, 0.606, 0.086], ["O", 0.4828, 0.24, 0.2014], ["O", 0.1504, 0.0971, 0.5793], ["La", 0.7686, 0.3379, 0.6521], ["La", 0.4229, 0.2845, 0.5749], ["O", 0.9711, 0.7062, 0.4293], ["O", 0.3473, 0.9389, 0.5557], ["O", 0.7537, 0.4839, 0.7889], ["O", 0.3389, 0.6671, 0.3187], ["O", 0.6643, 0.1029, 0.2748], ["O", 0.9078, 0.5436, 0.0128], ["Hf", 0.6578, 0.214, 0.1285], ["La", 0.305, 0.8786, 0.7574], ["Hf", 0.2615, 0.5274, 0.7565], ["O", 0.6302, 0.2894, 0.4984], ["O", 0.4444, 0.5262, 0.0579], ["O", 0.5145, 0.0928, 0.4805], ["O", 0.4082, 0.4376, 0.4056], ["O", 0.7416, 0.3426, 0.2325], ["O", 0.0867, 0.3076, 0.393], ["O", 0.2978, 0.0197, 0.2739], ["O", 0.3465, 0.1835, 0.9865], ["O", 0.1866, 0.0179, 0.8364], ["O", 0.7753, 0.9525, 0.8138], ["Hf", 0.5152, 0.8947, 0.5079], ["Hf", 0.0588, 0.759, 0.5756], ["Hf", 0.3415, 0.6747, 0.0026], ["La", 0.6688, 0.4852, 0.9806], ["O", 0.7977, 0.257, 0.0071], ["O", 0.6135, 0.6705, 0.8899], ["O", 0.705, 0.9396, 0.4758], ["O", 0.5044, 0.9188, 0.3305], ["O", 0.7236, 0.8318, 0.1586], ["O", 0.8007, 0.7284, 0.6351], ["Hf", 0.3451, 0.6011, 0.4838], ["Hf", 0.6986, 0.1248, 0.4532], ["O", 0.225, 0.6601, 0.6135], ["Hf", 0.0597, 0.4179, 0.5402], ["O", 0.7205, 0.6471, 0.3637], ["La", 0.5812, 0.6371, 0.6968], ["La", 0.6273, 0.4565, 0.3622], ["O", 0.3229, 0.2066, 0.4029], ["O", 0.7914, 0.101, 0.6108], ["O", 0.0405, 0.0315, 0.3861], ["O", 0.5861, 0.8615, 0.6693]]}, "run_times": ["r²SCAN and HSE06 on the channel in our DFT code, 2 runs (3 to 12 atoms): 24 to 45 s each on 16 vCPUs (AMD EPYC, Intel Xeon).", "melt, quench and vibrations of the glass with PET-MAD, 6 runs (98 atoms): 1,473 to 1,861 s each on 4 vCPUs (AMD EPYC).", "r²SCAN relaxation of the glass in our DFT code, 6 runs (98 atoms): 194 to 507 s each on 16 vCPUs (AMD EPYC, Intel Xeon).", "levels of the glass in our DFT code, once with HSE06 and twice with dielectric-dependent PBE0, 6 runs (98 atoms): 481 to 1,260 s each on 16 vCPUs (AMD EPYC, Intel Xeon).", "melt and quench of the film with PET-MAD, 16 runs (124 atoms): 1,356 to 2,573 s each on 4 vCPUs (AMD EPYC).", "relaxation of the sheet on the film with PET-MAD and D3, 16 runs (160 atoms): 383 to 1,130 s each on 4 vCPUs (AMD EPYC).", "r²SCAN+rVV10 relaxation of the stack in our DFT code, 16 runs (160 atoms): 116 to 248 s each on 16 vCPUs (AMD EPYC, Intel Xeon)."]}